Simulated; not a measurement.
{"formula": "Bi2(SeO4)(TeO3)2", "space_group": "C2/c", "property": "band gap", "method": {"name": "HSE06, without phonons or spin–orbit coupling, but for the values that name the coupling", "program": "dft", "known_error": "In our tests on 56 compounds of Tl, Pb or Bi, HSE06 without spin–orbit coupling missed the measured gap by 0.5 eV on average, and was usually too wide."}, "notes": ["HSE06's band edges were sought on its k-mesh, at points where the ground state's bands lie at or near their edges, and where its own levels pointed to a narrower gap. So a place that symmetry doesn't fix is usually taken from those bands, and is only rough.", "The change that spin–orbit coupling makes to the gap is from HSE06 made self-consistent with it.", "HSE06's band edges weren't searched for again with the coupling, so its gap with that may really be narrower.", "In our tests on 16 gaps under 4 eV, HSE06 with the coupling was 0.2 eV narrower than measured on average, and it can be 1 eV narrower in an ionic crystal.", "Coordinates of k are in the reciprocal axes of the conventional cell."], "caution": "The crystal's structure or ground state is in some doubt; see the notes after the results.", "structure": {"cell": {"a": 16.073, "b": 7.671, "c": 8.178, "beta": 112.18}, "sites": [["Bi", "8f", 0.184, 0.1519, 0.1485], ["Te", "8f", 0.1165, 0.4293, 0.4641], ["Se", "4e", 0, 0.9019, 0.25], ["O", "8f", 0.0146, 0.2195, 0.9253], ["O", "8f", 0.0916, 0.0226, 0.309], ["O", "8f", 0.1302, 0.3753, 0.2495], ["O", "8f", 0.1954, 0.2711, 0.6201], ["O", "8f", 0.2012, 0.3857, 0.0039]], "relaxed_in": "r²SCAN", "starting_structure": "a measured one from the Crystallography Open Database"}, "values": {"band_gap_eV": 4.85, "gap_type": "indirect", "valence_top_at": "near k = (0.28, 0, 0.35)", "conduction_bottom_at": "near k = (1, 0.34, 0)", "least_direct_gap_eV": 4.97, "least_direct_gap_at": "near k = (1, 0.34, 0)", "band_gap_with_spin_orbit_eV": 4.5, "least_direct_gap_with_spin_orbit_eV": 4.58}, "ground_state": {"method": "r²SCAN", "program": "dft", "energy_above_hull_meV_per_atom": 21, "band_gap_eV": 3.98, "band_gap_with_spin_orbit_eV": 3.69, "magnetic_order": "none"}, "notes_on_the_results": {"notes": ["The remaining notes are on the crystal's structure and ground state.", "The ground state's band edges weren't searched for again with spin–orbit coupling, so its gap with that may be too wide."]}, "run_times": {"this_property": ["HSE06 single point with band energies, 2 runs (30 atoms): 29 s (10 k-points, bands at 3 k-points) and 47 s (15 k-points, bands at 4 k-points) on 16 vCPUs (AMD EPYC).", "HSE06+SOC single point with band energies (30 atoms, 10 k-points, bands at 3 k-points): 2.6 min on 32 vCPUs (AMD EPYC).", "Together these used 1.7 vCPU-hours."]}}